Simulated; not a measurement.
{"formula": "Ag3Sn4Te8", "space_group": "C2/m", "property": "electric field gradients and quadrupole couplings", "method": {"name": "r²SCAN+rVV10", "program": "dft", "known_error": "In our tests on 74 crystals, 83 quadrupole couplings of various elements lay typically 10% from the measured ones, and within 25% four times in five, though small ones can be far off."}, "notes": ["Spin–orbit coupling is left out, which can move the gradients at and beside Sn and Te. In our tests it moved some heavy elements' by next to nothing, and Bi's in Bi₂Se₃ by over half."], "caution": "Some of these results are doubtful; see the notes after them.", "structure": {"cell": {"a": 11.947, "b": 12.023, "c": 8.444, "beta": 134.71}, "sites": [["Ag", "2a", 0, 0, 0], ["Ag", "4e", 0.25, 0.25, 0], ["Sn", "2b", 0, 0.5, 0], ["Sn", "2d", 0, 0.5, 0.5], ["Sn", "4f", 0.25, 0.25, 0.5], ["Te", "4g", 0, 0.2461, 0], ["Te", "4h", 0, 0.2488, 0.5], ["Te", "4i", 0.2401, 0, 0.4906], ["Te", "4i", 0.2492, 0, 0.0062]], "relaxed_in": "r²SCAN+rVV10", "starting_structure": "a calculated one from the Alexandria database"}, "values": {"sites": null}, "ground_state": {"method": "r²SCAN+rVV10", "program": "dft", "energy_above_hull_meV_per_atom": 44, "magnetic_order": "none"}, "notes_on_the_results": {"notes": ["The gradients are for atoms at rest. Vzz is the tensor's principal value of largest size, in 10²¹ V/m², and η its asymmetry. A site's number counts its element's sites in the structure's order. None is given as a value, since a gradient at Ag didn't settle.", "The gradient at Ag1 didn't settle, since its Vzz of about +0.54 changes by 0.25 on a coarser mesh of k-points.", "At Ag2, Vzz = +0.89 at 78° to its shortest bond (to Te) and η = 0.89. A coarser mesh of k-points changes it by 23%.", "By Löwdin's projections, Ag2's d orbitals hold 9.84 electrons, and dxy + dx²−y² − (dxz + dyz)/2 − dz² is +0.01, with z along the axis of Vzz. These counts move charge from anions to cations, so they compare only between sites with like neighbours, and to about 0.03 electron. A positive imbalance makes Vzz more positive, but uneven p orbitals, which aren't counted, often outweigh it.", "Vzz at other sites: Sn1 −2.47, Sn2 −5.25, Sn3 +1.91 (with η = 0.84, so of unsure sign), Te1 +13.9, Te2 +16.3, Te3 −11.6 (with η = 0.84, so of unsure sign), Te4 −9.44.", "At another element's site that isn't called unsure, a coarser mesh of k-points may change the gradient by up to a quarter, or by 0.04 × 10²¹ V/m² where it is small."]}, "run_times": {"this_property": ["r²SCAN+rVV10 single point with electric field gradients, 2 runs (15 atoms): 43 s (192 k-points) and 61 s (432 k-points) on 16 vCPUs (Intel Xeon).", "r²SCAN+rVV10 single point (15 atoms, 192 k-points): 46 s on 16 vCPUs (Intel Xeon).", "Together these used 40 vCPU-minutes."]}}